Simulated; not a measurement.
{"conductor": "PtSi (MnP type)", "space_group": "Pnma (62)", "shape": "a free-standing (010) film", "atoms_in_the_bare_cut's_repeat": "Pt8Si8", "nominal_thickness_nm_at_r²SCAN's_lattice": 0.72, "series": ["The (010) films of PtSi (MnP type)", "Conductors' bare films of about 0.7 nm in thickness"], "about": "The ballistic conductance counts the channels that are open along the current, with the atoms at rest. It's the most that this perfect periodic structure could pass, with ideal contacts, and isn't a resistivity: a real line conducts far less once it's longer than a mean free path, and roughness can scatter its surface's states most.", "method": "Plane-wave PAW DFT in VASP, in r²SCAN, PBEsol, RPBE and PBEsol+SOC, at 450 eV, with the datasets Si and Pt, about 15 Å of vacuum and no dipole correction. The structure is r²SCAN's, and in PBEsol and RPBE it's scaled evenly to that method's own bulk volume, without being relaxed again. PBEsol+SOC adds spin–orbit coupling to PBEsol's converged potential, without further self-consistency. The self-consistent run, which gives the work function, has a Gaussian smearing of 0.06 eV, and k-points that span 60 Å or more. In its fixed potential we took the bands and their slopes at 544 k-points in r²SCAN, on a mesh that is 3 times as fine near the Fermi level. Our own script then continued each level linearly across its cell of that mesh, found the chemical potential at 300 K, and averaged the number of open channels over the electrons' energies. The bulk's values are calculated likewise, along the same direction. The nominal thickness is that of a layer that holds the conductor's atoms at the bulk's mean volume for an atom. The excess energy is at 0 K, over as much of the bulk crystal as its atoms make. 1 fΩ m² is 10⁻¹⁵ Ω m², and one quantum is 77.5 µS.", "structure_found_by": "It's a flat cut through the crystal. It keeps r²SCAN's bulk lattice along its plane, in the shortest repeat. PBEsol relaxed all its atoms, both as cut and from a shaken start with no symmetry. The shaken one ended no lower, to within 6 meV, so r²SCAN then relaxed the other. Longer repeats and other packings weren't searched, so it needn't be the lowest form, and a real film might reconstruct or break up. r²SCAN's relaxation has 0.1 eV of smearing, and k-points that span 40 Å or more. With those it also tried a start with parallel moments and one with mixed signs. No moment of 0.1 μB stayed that lowers the cell by 3 meV, so the final runs start with no spin.", "tests": "Our sums gave free electrons' exact conductance within 1% in one, two and three dimensions, but they can miscount at a node or a small gap, usually upwards, unless the mesh there is very fine. Several metals' bulk conductances are within about 1% of those that a second code, our DFT code, gave by another method, and CoSi's and CuAl2's within 3%. A finer mesh moved most tested bulks' by at most about 1%. In seven films, of Cu, Ru, Mo, NiAl, MoP, CoSi and NbAs, a cutoff of 600 eV, 5 Å more vacuum, denser k-points or a finer mesh for the bands moved r²SCAN's conductance by at most 1.1%, its excess energy by 0.4% and its work function by 0.03 eV (0.7%). ", "lab_check": "The conductance hasn't been checked against measurements. The work functions missed our check, on 24 clean faces of ten elements, in films of 1.5 nm or more, against Derry, Kern and Worth's recommended values (as arXiv:1902.07811 quotes them). On average r²SCAN's were 0.28 eV (5.9%) off, PBEsol's 0.20 eV (4.2%) and RPBE's 0.41 eV (8.7%), mostly too low, where our mark was 5%. Their changes between faces were 38 to 43% off, against a mark of 35%, though about 89% had the right sign.", "results": {"r²SCAN": {"ballistic_conductance_along": {"[100]": {"in_quanta_of_2e2_over_h_per_nm_of_width": 4.91, "per_area_of_the_cross_section_per_fOhm_m2": 0.527, "the_bulk's_per_fOhm_m2": 0.456, "over_the_bulk's": 1.15, "quanta_with_the_chemical_potential_shifted_by_eV": {"-0.2": 4.64, "-0.1": 5.09, "+0.1": 4.28, "+0.2": 4.04}, "conductivity_over_the_bulk's_if_all_states_had_one_lifetime": 0.653}, "[001]": {"in_quanta_of_2e2_over_h_per_nm_of_width": 3.74, "per_area_of_the_cross_section_per_fOhm_m2": 0.401, "the_bulk's_per_fOhm_m2": 0.391, "over_the_bulk's": 1.03, "quanta_with_the_chemical_potential_shifted_by_eV": {"-0.2": 3.31, "-0.1": 3.41, "+0.1": 3.35, "+0.2": 3.18}, "conductivity_over_the_bulk's_if_all_states_had_one_lifetime": 0.544}}, "density_of_states_at_the_chemical_potential_per_eV_and_atom_of_the_conductor": 0.408, "the_bulk's_density_of_states": 0.222, "work_function_eV": 4.94, "excess_energy_eV_per_atom": 0.41, "excess_energy_per_nominal_surface_J_m2": 1.57}, "PBEsol": {"lengths_scaled_by": 0.9954, "ballistic_conductance_along": {"[100]": {"in_quanta_of_2e2_over_h_per_nm_of_width": 4.86, "per_area_of_the_cross_section_per_fOhm_m2": 0.524, "the_bulk's_per_fOhm_m2": 0.45, "over_the_bulk's": 1.16, "quanta_with_the_chemical_potential_shifted_by_eV": {"-0.2": 4.59, "-0.1": 5.07, "+0.1": 4.21, "+0.2": 4.02}, "conductivity_over_the_bulk's_if_all_states_had_one_lifetime": 0.661}, "[001]": {"in_quanta_of_2e2_over_h_per_nm_of_width": 3.71, "per_area_of_the_cross_section_per_fOhm_m2": 0.399, "the_bulk's_per_fOhm_m2": 0.398, "over_the_bulk's": 1.0, "quanta_with_the_chemical_potential_shifted_by_eV": {"-0.2": 3.26, "-0.1": 3.36, "+0.1": 3.33, "+0.2": 3.21}, "conductivity_over_the_bulk's_if_all_states_had_one_lifetime": 0.534}}, "density_of_states_at_the_chemical_potential_per_eV_and_atom_of_the_conductor": 0.425, "the_bulk's_density_of_states": 0.233, "work_function_eV": 4.93, "excess_energy_eV_per_atom": 0.441, "excess_energy_per_nominal_surface_J_m2": 1.71}, "RPBE": {"lengths_scaled_by": 1.0107, "ballistic_conductance_along": {"[100]": {"in_quanta_of_2e2_over_h_per_nm_of_width": 4.57, "per_area_of_the_cross_section_per_fOhm_m2": 0.485, "the_bulk's_per_fOhm_m2": 0.434, "over_the_bulk's": 1.12, "quanta_with_the_chemical_potential_shifted_by_eV": {"-0.2": 4.5, "-0.1": 4.87, "+0.1": 4.27, "+0.2": 3.97}, "conductivity_over_the_bulk's_if_all_states_had_one_lifetime": 0.632}, "[001]": {"in_quanta_of_2e2_over_h_per_nm_of_width": 3.45, "per_area_of_the_cross_section_per_fOhm_m2": 0.365, "the_bulk's_per_fOhm_m2": 0.384, "over_the_bulk's": 0.952, "quanta_with_the_chemical_potential_shifted_by_eV": {"-0.2": 3.32, "-0.1": 3.46, "+0.1": 3.48, "+0.2": 3.38}, "conductivity_over_the_bulk's_if_all_states_had_one_lifetime": 0.505}}, "density_of_states_at_the_chemical_potential_per_eV_and_atom_of_the_conductor": 0.43, "the_bulk's_density_of_states": 0.243, "work_function_eV": 4.76, "excess_energy_eV_per_atom": 0.332, "excess_energy_per_nominal_surface_J_m2": 1.25}, "PBEsol+SOC": {"lengths_scaled_by": 0.9954, "ballistic_conductance_along": {"[100]": {"in_quanta_of_2e2_over_h_per_nm_of_width": 4.31, "per_area_of_the_cross_section_per_fOhm_m2": 0.464, "the_bulk's_per_fOhm_m2": 0.451, "over_the_bulk's": 1.03, "quanta_with_the_chemical_potential_shifted_by_eV": {"-0.2": 4.37, "-0.1": 4.72, "+0.1": 4.06, "+0.2": 3.97}, "conductivity_over_the_bulk's_if_all_states_had_one_lifetime": 0.565}, "[001]": {"in_quanta_of_2e2_over_h_per_nm_of_width": 3.35, "per_area_of_the_cross_section_per_fOhm_m2": 0.361, "the_bulk's_per_fOhm_m2": 0.39, "over_the_bulk's": 0.927, "quanta_with_the_chemical_potential_shifted_by_eV": {"-0.2": 2.94, "-0.1": 3.02, "+0.1": 3.15, "+0.2": 3.04}, "conductivity_over_the_bulk's_if_all_states_had_one_lifetime": 0.475}}, "density_of_states_at_the_chemical_potential_per_eV_and_atom_of_the_conductor": 0.415, "the_bulk's_density_of_states": 0.242}}, "agreement_on_the_conductance_per_area": {"[100]": {"range_across_methods_as_percent_of_their_mean": 13, "it_is": "within 3% of the bulk's in at least one method"}, "[001]": {"range_across_methods_as_percent_of_their_mean": 10, "it_is": "within 3% of the bulk's in at least one method"}}, "inside_the_film": {"about": "In r²SCAN. The shares of the conductance along [100] weigh each state by its projections on the atoms' spheres, which favour d orbitals.", "layers": 4, "spacings_of_the_top_layers_in_the_bulk_and_here_A": [[1.807, 1.673], [1.807, 1.831], [1.807, 1.673]], "percent_of_the_conductance_by_layer_from_the_top": [["Pt2Si2", 29.4], ["Pt2Si2", 20.6], ["Pt2Si2", 20.6], ["Pt2Si2", 29.4]]}, "structure_in_r²SCAN": {"repeat_A": [[5.6158, 0.0, 0.0], [0.0, 5.953, 0.0]], "currents'_directions": {"[100]": [1.0, 0.0, 0.0], "[001]": [0.0, -1.0, 0.0]}, "atoms_A": [["Pt", 2.75, 1.795, 7.704], ["Pt", 5.558, 1.182, 7.704], ["Si", 1.795, -0.367, 7.519], ["Si", 4.603, -2.61, 7.519], ["Pt", 2.78, -1.775, 9.261], ["Pt", 5.588, -1.201, 9.261], ["Si", 3.845, 0.484, 9.308], ["Si", 1.037, -3.461, 9.308], ["Pt", 2.836, 1.775, 11.139], ["Pt", 5.644, 1.201, 11.139], ["Si", 1.771, -0.484, 11.092], ["Si", 4.579, -2.492, 11.092], ["Pt", 2.866, -1.795, 12.696], ["Pt", 5.674, -1.182, 12.696], ["Si", 3.82, 0.367, 12.881], ["Si", 1.013, -3.343, 12.881]]}, "run_times": ["r²SCAN relaxation of a bulk crystal, in VASP, 2 runs (8 atoms): 146 to 396 s each on 16 vCPUs (AMD EPYC).", "r²SCAN bands of a bulk crystal, in VASP (8 atoms): 696 s on 32 vCPUs (AMD EPYC).", "PBEsol relaxation of a bulk crystal, in VASP, 2 runs (8 atoms): 35 to 185 s each on 16 vCPUs (Intel Xeon).", "PBEsol bands of a bulk crystal, in VASP (8 atoms): 383 s on 32 vCPUs (Intel Xeon).", "RPBE relaxation of a bulk crystal, in VASP, 2 runs (8 atoms): 37 to 181 s each on 16 vCPUs (AMD EPYC, Intel Xeon).", "RPBE bands of a bulk crystal, in VASP (8 atoms): 431 s on 32 vCPUs (AMD EPYC).", "PBEsol bands with spin–orbit coupling of a bulk crystal, in VASP (8 atoms): 1,578 s on 32 vCPUs (AMD EPYC).", "PBEsol relaxation of a film, in VASP, 2 runs (16 atoms): 418 to 893 s each on 16 vCPUs (AMD EPYC).", "r²SCAN relaxation of a film, in VASP (16 atoms): 1,313 s on 16 vCPUs (AMD EPYC).", "r²SCAN single point of a film, in VASP, 2 runs (16 atoms): 666 to 1,249 s each on 16 vCPUs (AMD EPYC, Intel Xeon).", "r²SCAN bands of a film, in VASP (16 atoms): 7,901 s on 16 vCPUs (Intel Xeon).", "r²SCAN single point of a bulk crystal, in VASP (8 atoms): 255 s on 16 vCPUs (Intel Xeon).", "PBEsol bands of a film, in VASP (16 atoms): 3,988 s on 16 vCPUs (AMD EPYC).", "PBEsol single point of a bulk crystal, in VASP (8 atoms): 108 s on 16 vCPUs (Intel Xeon).", "RPBE bands of a film, in VASP (16 atoms): 3,550 s on 16 vCPUs (AMD EPYC).", "RPBE single point of a bulk crystal, in VASP (8 atoms): 213 s on 16 vCPUs (AMD EPYC).", "PBEsol bands with spin–orbit coupling of a film, in VASP (16 atoms): 18,540 s on 16 vCPUs (AMD EPYC)."]}